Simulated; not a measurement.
{"formula": "LaYO3", "space_group": "Imma", "property": "vacancy", "of": {"defect": "La vacancy", "charge": 0}, "method": {"name": "r²SCAN supercell, relaxed in a fixed cell", "program": "dft", "known_error": "In 25 pure metals the vacancy's energy was 0.3 eV from the measured one on average and up to 1.1 eV off, and five vacancies other than O's in compounds with a gap were 0.2 to 1.1 eV too low; no alloy or metallic compound was checked, and of magnetic compounds only two oxides, whose O vacancies were 0.3 and 0.9 eV too high."}, "notes": ["It is in a supercell of 60 atoms that repeats every 10.4 Å.", "In the compound the chemical potential of La is at most its element's, and wherever it is lower, the vacancy costs less by as much.", "Only the neutral defect was calculated, though in a crystal with a gap a charged one may cost less.", "The remaining notes are on the crystal's structure and ground state.", "The gap in r²SCAN is typically 20 to 30% too narrow, by our tests."], "caution": "Some of these results are doubtful; see the notes after them.", "values": {"formation_energy_with_its_atom_put_in_its_element_eV": 10.8, "the_same_with_no_atom_moved_eV": 14.44, "element_as": "double hcp La (space group P6_3/mmc)", "change_of_net_moment_muB": 1.0}, "structure": {"cell": {"a": 6.009, "b": 8.673, "c": 5.939}, "sites": [["La", "4e", 0, 0.25, 0.47], ["Y", "4a", 0, 0, 0], ["O", "4e", 0, 0.25, 0.8606], ["O", "8g", 0.25, 0.0808, 0.25]], "relaxed_in": "r²SCAN", "starting_structure": "a calculated one from the Alexandria database"}, "ground_state": {"method": "r²SCAN", "program": "dft", "energy_above_hull_meV_per_atom": 53, "magnetic_order": "none"}, "notes_on_the_results": {"notes": ["Another defect let the crystal relax to a form that is 18 meV per atom lower, so the crystal is unstable at 0 K.", "Relaxing moves the nearest atoms: 5 O by between 0.18 Å inwards and 0.76 Å outwards. That counts only the distance from the site, and the whole move is up to 1.51 Å. The distances that shorten by 0.4 Å or more, to under 3.6 Å, are 3 La–O from 3.17 to 2.64 Å, 1 La–O from 3.17 to 2.71 Å, 4 La–O from 3.64 to 2.78 Å, 1 O–O from 3.28 to 1.35 Å, 1 La–O from 3.64 to 3.18 Å, 2 O–Y from 4.28 to 3.21 Å and 5 more, which may include new bonds.", "The crystal's gap in r²SCAN is 4.34 eV, and the vacancy leaves 1.0 empty states in it, about 0.4 eV above the valence band. Further empty levels lie down to about 0.2 eV under the conduction band.", "Many real oxides, nitrides and halides trap a hole on one or two anions beside a cation's vacancy, and a functional without exact exchange tends to spread it. So such a vacancy's empty levels may lie much deeper in the gap, and nothing here shows that it is a shallow acceptor.", "The vacancy is set against the supercell relaxed without it, which lies 0.10 eV under the undistorted crystal. A learned potential (PET-OMat) finds the crystal itself ready to distort, as DFT does, so DFT started from the undistorted crystal. There was no general search for other minima, and one may be lower. Four further starting structures for DFT had a new bond between two of the vacancy's anions, or one anion moved into the empty site. One of the second kind gave the lowest form. Its lead over the other forms may include the crystal's own gain. Also relaxed: the same site from a starting structure with bonded anions, 0.59 eV higher (its largest move is O's 0.82 Å and its shortest new contact is O–O at 1.49 Å); the same site from the undistorted crystal, 1.09 eV higher (its largest move is O's 0.72 Å and its shortest new contact is La–O at 2.64 Å); the same site from a starting structure with bonded anions, 1.44 eV higher (its largest move is O's 1.06 Å and its shortest new contact is O–O at 1.48 Å).", "The remaining notes are on the crystal's structure and ground state.", "Another structure of this formula, one from the Materials Project in space group Pnma, lies 37 meV per atom below the crystal."]}, "run_times": {"this_property": ["The learned potential PET-OMat, relaxations of a supercell with a vacancy (59 atoms, 1 defect position): 51 s on 16 vCPUs (AMD EPYC).", "r²SCAN relaxation in a fixed cell, 11 runs (6 k-points): from 15 s (60 atoms, 6 steps) to 2.5 min (59 atoms, spin-polarised, 20 steps) on 16 vCPUs, summing to 12 min.", "r²SCAN single point, 13 runs: from 17 s (59 atoms, 6 k-points, spin-polarised) to 2.4 min (59 atoms, 3×3×3 k-mesh, spin-polarised) on 16 vCPUs, summing to 11 min.", "r²SCAN single point, 2 runs (10 atoms): 7 s (36 k-points) and 17 s (162 k-points) on 4 vCPUs (Intel Xeon).", "Together these used 6.3 vCPU-hours.", "Its runs, timed or not, include those on the perfect crystal, but not any shared ones behind its element's energy."]}}